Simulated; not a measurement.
{"material": "amorphous Hf₉₅Ta₅ oxide", "family": "amorphous high-κ oxides", "design": {"base": "Hf", "second": "Ta", "second_percent": 5, "third": null, "third_percent": 0, "fourth": null, "fourth_percent": 0, "nitrogen": 0}, "nominal_atomic_percent": {"Hf": 31.4, "O": 66.94, "Ta": 1.65}, "method": "One cell of this glass, which learned potentials quenched from the melt and DFT then relaxed. One cell's values scatter about the glass's. Springs kept the hot anions from pairing. So fast a quench leaves more disorder than a real glass has, and the composition may really crystallise or unmix. VASP then calculated the cells in r²SCAN+rVV10 at one k-point, without spin. A cell counts as relaxed if no force is over 0.15 eV/Å. A learned potential proposes how the ions follow a strain or a field, and directions in which it slides are pinned. That can leave one cell's modulus a fifth too high. The moduli are Voigt's averages, an upper bound. Neighbours are counted within 1.32 times the cation's usual distance to its three nearest anions, and their means are over the cations. The mean bond length averages each kind of bond's median. The formation energy is from the elements' crystals and molecules, whose runs had their own cutoff and k-meshes, with no correction. The electrons' responses are plain r²SCAN's. The spectrum is of independent electrons on a finer mesh, with the empty bands raised by HSE06's shift. Tauc's line is fitted where α is 30,000 to 200,000 per cm, and no gap is given where it ends well below the cells' lowest transitions. The index is at 633 nm, from ε∞ in a finite field, with that spectrum's dispersion.", "check_against_measurements": {"summary": "Against measurements on dense films and bulk glasses of oxides and oxynitrides, this method's mean error, and its root-mean-square error in a change, were: density 1% low and 5% (45 cases); Young's modulus 18% low and 21% (29 cases); index 1% high and 3% (34 cases); dielectric constant κ 3% low and 37% (76 cases); Tauc gap 13% low and 23% (31 cases, and 1 with no value). Over amorphous materials of all sorts, they were 1% high and 2% for 50 bond lengths, and 1% high and 13% for 53 coordination numbers. No formation energy or thermal conductivity was compared.", "properties": {"density": {"bar": "met", "least_change_taken_as_resolved": "12%"}, "Young's modulus": {"bar": "missed, with an error in a change of 21% (23% among films), against a bar of 11% and 64% for predicting no change", "least_change_taken_as_resolved": "26%"}, "refractive index": {"bar": "missed, with an error in a change of 4.1% among films, against a bar of 3.5% and 19% for predicting no change", "least_change_taken_as_resolved": "7%"}, "dielectric constant κ": {"bar": "missed, with an error in a change of 37% (45% among films), against a bar of 15% and 90% for predicting no change", "least_change_taken_as_resolved": "57%"}, "Tauc gap": {"bar": "missed, with an error in a change of 23%, against a bar of 9% and 39% for predicting no change", "least_change_taken_as_resolved": "26%"}, "mean bond length": {"bar": "missed, with an error in a change of 2.7% among films, against a bar of 2% and 22% for predicting no change", "least_change_taken_as_resolved": "4%"}, "mean coordination number": {"bar": "missed, with an error in a change of 13% (15% among films), against a bar of 10% and 69% for predicting no change", "least_change_taken_as_resolved": "17%"}}}, "atoms_in_the_cell": {"Hf": 33, "O": 66}, "density_g_per_cm3": 9.593, "youngs_modulus_gpa": 163.63, "mean_coordination": 6.576, "mean_bond_length_angstrom": 2.12, "formation_energy_ev_per_atom": -3.74, "static_dielectric_constant": 18.969, "refractive_index": 2.102, "tauc_gap_ev": 5.41, "bulk_modulus_gpa": 147.843, "shear_modulus_gpa": 62.192, "electronic_dielectric_constant": 4.29, "hse06_gap_between_levels_at_gamma_ev": 5.209, "failures": [], "structure_from_the_learned_potential": {"cubic_cell_side_angstrom": 10.654, "positions_angstrom": {"Hf": [[5.322, 0.476, 6.623], [8.698, 4.552, 3.777], [3.079, 7.912, 6.126], [3.568, 7.172, 2.766], [1.151, 5.713, 4.821], [7.039, 3.327, 6.603], [2.413, 0.508, 8.344], [0.246, 6.268, 1.168], [9.821, 1.111, 9.324], [1.31, 5.856, 8.215], [8.105, 10.448, 0.969], [8.166, 0.995, 4.265], [8.68, 6.504, 6.389], [8.315, 5.498, 9.492], [2.187, 3.386, 10.3], [5.191, 1.26, 3.169], [0.229, 1.515, 2.549], [8.096, 2.821, 1.017], [10.435, 2.764, 6.194], [1.025, 9.061, 2.962], [5.661, 1.182, 9.851], [2.49, 1.237, 5.039], [3.412, 3.842, 6.705], [0.087, 9.867, 6.167], [3.079, 7.814, 10.013], [5.558, 4.666, 1.326], [8.59, 8.5, 3.482], [6.355, 7.884, 0.118], [2.911, 3.507, 2.778], [6.284, 8.497, 7.705], [5.423, 5.918, 5.091], [3.008, 0.154, 1.077], [9.831, 8.277, 9.016]], "O": [[6.489, 9.915, 10.38], [2.159, 9.718, 6.618], [4.283, 0.309, 4.784], [3.364, 5.739, 5.713], [5.295, 4.412, 6.631], [9.394, 6.809, 10.627], [0.122, 10.187, 8.286], [8.32, 6.716, 4.294], [3.313, 3.126, 4.795], [1.105, 6.982, 6.42], [4.676, 9.053, 6.67], [9.333, 9.799, 10.23], [10.223, 8.003, 2.112], [7.482, 4.474, 2.126], [1.002, 5.073, 10.215], [0.882, 2.629, 4.239], [9.191, 2.69, 2.879], [1.084, 0.024, 4.208], [2.42, 5.384, 3.218], [1.97, 7.639, 4.161], [9.367, 2.417, 7.852], [1.091, 1.811, 9.381], [5.133, 5.784, 3.037], [4.556, 7.332, 0.927], [10.463, 5.391, 2.96], [5.021, 8.057, 9.248], [4.493, 0.154, 8.513], [9.891, 5.072, 5.492], [3.108, 9.213, 2.356], [1.057, 10.592, 1.538], [9.726, 1.48, 0.751], [6.976, 10.24, 7.292], [3.506, 1.752, 6.937], [7.423, 9.811, 4.422], [9.88, 6.159, 8.158], [6.659, 7.041, 6.35], [9.333, 8.395, 6.99], [3.013, 1.382, 2.849], [1.304, 4.299, 6.525], [4.962, 3.159, 2.749], [6.987, 4.652, 4.896], [9.346, 10.554, 2.803], [1.143, 1.325, 6.668], [7.142, 1.223, 2.364], [4.476, 7.685, 4.543], [3.036, 7.01, 8.107], [7.764, 1.332, 10.13], [3.554, 4.308, 0.912], [7.493, 8.599, 1.709], [2.81, 4.29, 8.584], [2.014, 7.218, 1.194], [8.625, 2.93, 5.256], [10.289, 8.678, 4.587], [4.969, 0.499, 1.311], [7.82, 4.922, 7.573], [7.682, 7.639, 9.028], [3.463, 1.688, 10.193], [2.654, 9.74, 9.976], [1.376, 2.897, 1.503], [9.05, 3.972, 10.417], [6.374, 1.707, 5.129], [9.585, 0.721, 5.65], [6.584, 5.809, 10.582], [1.03, 7.607, 9.404], [6.125, 2.085, 7.917], [6.12, 3.022, 0.254]]}}, "structure_relaxed_by_dft": {"cubic_cell_side_angstrom": 10.634, "positions_angstrom": {"Hf": [[5.314, 0.481, 6.611], [8.684, 4.544, 3.761], [3.085, 7.905, 6.121], [3.57, 7.152, 2.771], [1.159, 5.712, 4.824], [7.05, 3.302, 6.601], [2.391, 0.513, 8.335], [0.24, 6.256, 1.164], [9.773, 1.104, 9.292], [1.312, 5.849, 8.197], [8.093, 10.426, 0.964], [8.146, 1.007, 4.248], [8.655, 6.473, 6.37], [8.306, 5.491, 9.47], [2.172, 3.381, 10.279], [5.185, 1.241, 3.153], [0.218, 1.501, 2.545], [8.067, 2.812, 1.014], [10.419, 2.765, 6.166], [1.025, 9.028, 2.937], [5.645, 1.176, 9.824], [2.481, 1.219, 5.035], [3.42, 3.825, 6.7], [0.085, 9.84, 6.143], [3.078, 7.802, 10.004], [5.544, 4.668, 1.315], [8.564, 8.49, 3.474], [6.344, 7.863, 0.123], [2.911, 3.498, 2.774], [6.286, 8.501, 7.708], [5.423, 5.901, 5.094], [2.99, 0.167, 1.07], [9.82, 8.262, 8.987]], "O": [[6.48, 9.895, 10.358], [2.165, 9.719, 6.583], [4.281, 0.31, 4.774], [3.349, 5.728, 5.717], [5.297, 4.391, 6.606], [9.387, 6.802, 10.591], [0.128, 10.172, 8.253], [8.299, 6.704, 4.278], [3.282, 3.124, 4.791], [1.099, 6.989, 6.408], [4.687, 9.042, 6.655], [9.306, 9.784, 10.184], [10.185, 7.977, 2.106], [7.449, 4.455, 2.135], [0.994, 5.069, 10.191], [0.863, 2.61, 4.243], [9.174, 2.678, 2.866], [1.09, 0.008, 4.193], [2.411, 5.375, 3.215], [1.979, 7.633, 4.161], [9.29, 2.395, 7.8], [1.056, 1.821, 9.36], [5.116, 5.748, 3.048], [4.556, 7.264, 0.929], [10.441, 5.369, 2.945], [5.009, 8.052, 9.243], [4.478, 0.143, 8.497], [9.886, 5.058, 5.477], [3.123, 9.198, 2.324], [1.047, 10.562, 1.531], [9.687, 1.453, 0.752], [6.978, 10.257, 7.307], [3.496, 1.74, 6.925], [7.374, 9.807, 4.394], [9.867, 6.155, 8.136], [6.643, 7.031, 6.36], [9.301, 8.377, 6.967], [3.008, 1.378, 2.85], [1.306, 4.293, 6.529], [4.955, 3.142, 2.748], [7.015, 4.672, 4.93], [9.331, 10.523, 2.803], [1.138, 1.332, 6.66], [7.136, 1.219, 2.345], [4.479, 7.665, 4.545], [3.035, 7.014, 8.09], [7.747, 1.336, 10.098], [3.541, 4.293, 0.909], [7.478, 8.576, 1.703], [2.808, 4.289, 8.573], [1.996, 7.219, 1.218], [8.616, 2.93, 5.225], [10.27, 8.648, 4.566], [4.954, 0.506, 1.287], [7.812, 4.911, 7.566], [7.672, 7.625, 9.023], [3.435, 1.683, 10.15], [2.645, 9.723, 9.955], [1.375, 2.871, 1.498], [9.045, 3.972, 10.41], [6.368, 1.718, 5.132], [9.579, 0.72, 5.608], [6.59, 5.794, 10.567], [1.04, 7.596, 9.389], [6.089, 2.095, 7.915], [6.092, 3.012, 0.259]]}}, "run_times": ["melt and quench on the learned potential PET-MAD-S 1.6 (with VASP's single points, to correct its pressure), 5 runs (100 atoms): 3,128 to 9,384 s each on 4 vCPUs (AMD EPYC, Intel Xeon).", "r²SCAN+rVV10 relaxation in VASP, 6 runs (99 to 100 atoms): 277 to 824 s each on 16 vCPUs (AMD EPYC, Intel Xeon).", "r²SCAN response to a field in VASP, 4 runs (99 to 100 atoms): 879 to 1,880 s each on 16 vCPUs (AMD EPYC, Intel Xeon).", "r²SCAN+rVV10 force constants in VASP, 4 runs (99 to 100 atoms): 550 to 951 s each on 16 vCPUs (AMD EPYC).", "r²SCAN+rVV10 elastic constants in VASP, 6 runs (99 to 100 atoms): 887 to 1,544 s each on 16 vCPUs (AMD EPYC, Intel Xeon).", "HSE06 levels in VASP, 4 runs (99 to 100 atoms): 216 to 419 s each on 16 vCPUs (AMD EPYC, Intel Xeon).", "r²SCAN optical spectrum in VASP, 4 runs (99 to 100 atoms): 643 to 817 s each on 16 vCPUs (AMD EPYC, Intel Xeon).", "melt and quench on the learned potential PET-MAD-S 1.6 (99 atoms): 3,423 s on 4 vCPUs (Intel Xeon)."]}